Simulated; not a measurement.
{"subject": "A step of wet etching: the Ge–Ge bond of Ge(OGeH₃)₃–GeH₃, attacked in water by OH⁻, with 3 further water molecules", "context": "The cluster is a free molecule that stands for one site of germanium under its native oxide, with no lattice to hold it. The etchant is met in TMAH, KOH and ammonia baths. Clusters and etchants are crossed systematically, so this needn't be a workable etch, and one step's rate isn't a film's etch rate.", "cluster_smiles": "[GeH3][O][Ge:1]([O][GeH3])([O][GeH3])[GeH3:2]", "etchant_smiles": "[OH-:3]", "numbered_atoms": "1 is the centre, 2 leaves it, and 3 or an atom like it attacks. Protons on N, O, S and halogens are free to move, so the names are of the starting forms.", "total_charge": -1, "method": {"search": "A learned potential (OrbMol-v2), with a correction for the solvent that we fitted to DFT, searched at random for the complexes, intermediates and saddles, with protons passing directly or by way of the other molecules. It kept only paths on which the named etchant breaks the named bond, though a water may bind the centre too, and which leave the cluster's other bonds whole. So an attack by another of the molecules, on another bond or on a capping group may be faster. Most of that search ran on a quicker network that we taught to copy the potential, which then refined the lowest. All structures are closed shells, so no path by way of radicals, or of the solid's own electrons and holes, was searched.", "structures_and_vibrations": "B3LYP-D4 in PySCF, in a C-PCM continuum of water with SMD's radii (but at least 2 Å for metals), then converged the lowest candidates, followed each saddle downhill to both its ends by relaxations in short steps, and gave the vibrations, by differences of its forces. Its basis is def2-SVP on H to F, and def2-TZVP on heavier atoms without the main groups' f functions, with diffuse functions on N, chalcogens and halogens. Every structure, vibration and energy here is from DFT or beyond. ", "energies": "Final energies are single points by PySCF, in the def2-TZVPD basis with density fitting, in SMD's continuum of water at 25 °C, with SMD18's radii for Br and I and at least 2 Å for each metal. Elements past Kr have def2's scalar-relativistic core potentials, and there is no other relativity, no spin–orbit coupling and no counterpoise correction. The second continuum is C-PCM, with 1.2 times the van der Waals radii (1.32 Å for H, and at least 2.4 Å for metals) and no surface tensions. The values in a vacuum are on the same structures. There most ions with two or more negative charges don't bind their last electrons, which only the basis holds in.", "charges_and_bond_orders": "Charges, Wiberg's bond orders (both in intrinsic atomic orbitals) and frontier levels are ωB97M-V's in SMD. Atoms are numbered by their lines in that point's own structure, and angles are in degrees.", "free_energies": "A free energy adds to each method's energy the zero-point and thermal terms of a rigid rotor and harmonic oscillator, with Grimme's free-rotor entropy for soft modes, at 1 mol/L. Each state is the lowest arrangement that was found for it, with no symmetry number or entropy of conformers, so values are for one bond. Changes of conformer and of hydrogen bonds, the moves of protons away from an intermediate's centre or within the reactants' and products' complexes, and a metal's uptake of water are all taken to be fast.", "barriers_and_rates": "The barrier is the largest rise in free energy along the path, from the separate reactants, their complex, or any intermediate that is reached before that rise's top. B3LYP-D4, with estimated thermal terms, judges which minima off the path are so reached. But where such a minimum seemed deep enough to raise the barrier, and its way in lay within about 30 kJ/mol of that top, ωB97M-V at 25 °C settles it for all methods. Every method's barrier is along the path that is lowest by ωB97M-V, which needn't be its own lowest. Rates are Eyring's, with no tunnelling or recrossing. The continuum is that of pure water at 25 °C at every temperature, which is a rough stand-in for a hot or concentrated bath, and its own entropy is counted in the energy. Bringing molecules together costs a gas's entropy here, so a barrier from the separate reactants probably grows too fast with temperature, by roughly 15 kJ/mol in 100 K, and these rates give no reliable activation energy."}, "known_errors": "These calculations missed their check against measurements, in every method. On 31 measured rates of molecules in water, ωB97M-V's barriers are 13 kJ/mol (17%) off on average, which is over a hundredfold in rate. It orders 49 of 53 clearly different pairs of molecules' rates rightly, but its differences are about as far off as the measured ones are large. Against 19 etch rates of Si, Ge and their compounds, each taken as one site's barrier, it's 27 kJ/mol (30%) off, and orders only 16 of 21 clear pairs rightly, so it doesn't predict selectivities. Its 22 activation energies are 30 kJ/mol (51%) too low on average. No molecule tested an oxidation, fluoride's attack on Si, or any bond of Si or Ge but Si–O, and nothing tested HfO₂, ZrO₂, a low-k film or any III–V compound but AlN. For bonds of Ge, ωB97M-V rightly makes SiGe slower than Si in TMAH, but with a barrier 40 kJ/mol (46%) too high. That of Ge in H₂O₂ is 57 (83%) too high, which wrongly makes it slower than Si there, though it really etches far faster. Water's own path also runs in such a bath, so a barrier above water's doesn't mean that this etchant slows the step. In our own tests, three new searches in place of the one, with an earlier and less thorough way of following them up, moved 102 barriers by 4 kJ/mol (6%) on average, 13 of them by over 10, and by at most 26. Converging and vibrating the structures again in a triple-zeta basis on every atom moved 21 smaller cases' barriers by 1.2 kJ/mol (1.4%) on average, and by at most 4. The forces leave out the grid's response. Adding it, on a finer grid, moved 34 structures' free energies by 0.3 kJ/mol on average (0.4% of a typical barrier), and by at most 3.", "separate_reactants": {"about": "The zero of every level is the cluster alone at 1 mol/L, and the etchant together with its waters at 1 mol/L, each in the continuum.", "cluster": {"centre": "Ge3", "centre's_charge": 1.32, "centre's_neighbours": [{"atoms": "Ge3–Ge4", "group": "GeH₃, which leaves", "length_ang": 2.429, "bond_order": 0.91, "charge": 0.29}, {"atoms": "Ge3–O2", "group": "O(Ge)", "length_ang": 1.794, "bond_order": 0.75, "charge": -0.95, "hydrogen_bonds_accepted": 0, "angle_from_the_leaving_atom": 113}, {"atoms": "Ge3–O5", "group": "O(Ge)", "length_ang": 1.794, "bond_order": 0.75, "charge": -0.95, "hydrogen_bonds_accepted": 0, "angle_from_the_leaving_atom": 113}, {"atoms": "Ge3–O7", "group": "O(Ge)", "length_ang": 1.794, "bond_order": 0.75, "charge": -0.95, "hydrogen_bonds_accepted": 0, "angle_from_the_leaving_atom": 113}], "highest_filled_eV": -9.832, "lowest_empty_eV": 0.887}, "etchant_with_its_waters": {"molecules": "OH⁻ + 3 H₂O", "highest_filled_eV": -9.85}}, "mechanism": "associative: the centre takes a new group, and the bond breaks afterwards", "lowest_path_found": [{"point": "the reactants' complex", "molecules": "Ge₅H₁₂O₃ + OH⁻ + 3 H₂O", "free_energy_at_25_C_kJ_per_mol": {"ωB97M-V": 29.1, "PBE0-D3(BJ)": 31.4, "r²SCAN-D4": 27.0, "LC-ωPBE-D3(BJ)": 33.7, "ωB97M-V in C-PCM": 38.9}, "energy_without_thermal_terms_by_ωB97M-V_kJ_per_mol": -42.9, "centre": "Ge3", "centre's_charge": 1.31, "centre's_neighbours": [{"atoms": "Ge3–Ge8", "group": "GeH₃, which leaves", "length_ang": 2.433, "bond_order": 0.9, "charge": 0.28}, {"atoms": "Ge3–O2", "group": "O(Ge)", "length_ang": 1.807, "bond_order": 0.71, "charge": -0.9, "hydrogen_bonds_accepted": 2, "angle_from_the_leaving_atom": 113}, {"atoms": "Ge3–O4", "group": "O(Ge)", "length_ang": 1.789, "bond_order": 0.77, "charge": -0.91, "hydrogen_bonds_accepted": 1, "angle_from_the_leaving_atom": 112}, {"atoms": "Ge3–O6", "group": "O(Ge)", "length_ang": 1.79, "bond_order": 0.76, "charge": -0.93, "hydrogen_bonds_accepted": 0, "angle_from_the_leaving_atom": 117}]}, {"point": "saddle 1", "what": "Between the two ends of its descents, Ge3–O11 forms.", "unstable_mode_per_cm": "51i", "that_mode_mostly_changes": ["Ge3–O11"], "free_energy_at_25_C_kJ_per_mol": {"ωB97M-V": 47.7, "PBE0-D3(BJ)": 55.3, "r²SCAN-D4": 46.2, "LC-ωPBE-D3(BJ)": 54.8, "ωB97M-V in C-PCM": 47.4}, "energy_without_thermal_terms_by_ωB97M-V_kJ_per_mol": -26.8, "centre": "Ge3", "centre's_charge": 1.29, "centre's_neighbours": [{"atoms": "Ge3–Ge8", "group": "GeH₃, which leaves", "length_ang": 2.42, "bond_order": 0.91, "charge": 0.3}, {"atoms": "Ge3–O2", "group": "O(Ge)", "length_ang": 1.807, "bond_order": 0.72, "charge": -0.9, "hydrogen_bonds_accepted": 2, "angle_from_the_leaving_atom": 118}, {"atoms": "Ge3–O4", "group": "O(Ge)", "length_ang": 1.79, "bond_order": 0.76, "charge": -0.94, "hydrogen_bonds_accepted": 0, "angle_from_the_leaving_atom": 116}, {"atoms": "Ge3–O6", "group": "O(Ge)", "length_ang": 1.821, "bond_order": 0.69, "charge": -0.95, "hydrogen_bonds_accepted": 0, "angle_from_the_leaving_atom": 107}, {"atoms": "Ge3–O11", "group": "OH", "length_ang": 2.861, "bond_order": 0.09, "charge": -0.95, "hydrogen_bonds_accepted": 2, "angle_from_the_leaving_atom": 71}]}, {"point": "intermediate 1", "what": "an adduct", "molecules": "Ge₅H₁₃O₄⁻ + 3 H₂O", "free_energy_at_25_C_kJ_per_mol": {"ωB97M-V": 16.3, "PBE0-D3(BJ)": 26.2, "r²SCAN-D4": 11.7, "LC-ωPBE-D3(BJ)": 26.6, "ωB97M-V in C-PCM": 3.5}, "energy_without_thermal_terms_by_ωB97M-V_kJ_per_mol": -68.5, "centre": "Ge3", "centre's_charge": 1.31, "centre's_neighbours": [{"atoms": "Ge3–Ge8", "group": "GeH₃, which leaves", "length_ang": 2.448, "bond_order": 0.88, "charge": 0.21}, {"atoms": "Ge3–O2", "group": "O(Ge)", "length_ang": 1.957, "bond_order": 0.48, "charge": -0.94, "hydrogen_bonds_accepted": 1, "angle_from_the_leaving_atom": 90}, {"atoms": "Ge3–O4", "group": "O(Ge)", "length_ang": 1.943, "bond_order": 0.53, "charge": -0.96, "hydrogen_bonds_accepted": 1, "angle_from_the_leaving_atom": 92}, {"atoms": "Ge3–O6", "group": "O(Ge)", "length_ang": 1.84, "bond_order": 0.66, "charge": -0.91, "hydrogen_bonds_accepted": 1, "angle_from_the_leaving_atom": 130}, {"atoms": "Ge3–O9", "group": "OH", "length_ang": 1.834, "bond_order": 0.69, "charge": -0.88, "hydrogen_bonds_accepted": 0, "angle_from_the_leaving_atom": 118}]}, {"point": "saddle 2", "what": "Between the two ends of its descents, Ge3–Ge8 breaks.", "unstable_mode_per_cm": "102i", "that_mode_mostly_changes": ["Ge3–Ge8"], "free_energy_at_25_C_kJ_per_mol": {"ωB97M-V": 71.4, "PBE0-D3(BJ)": 78.4, "r²SCAN-D4": 71.8, "LC-ωPBE-D3(BJ)": 92.6, "ωB97M-V in C-PCM": 60.8}, "energy_without_thermal_terms_by_ωB97M-V_kJ_per_mol": -2.8, "centre": "Ge3", "centre's_charge": 1.67, "centre's_neighbours": [{"atoms": "Ge3–Ge8", "group": "GeH₃, which leaves", "length_ang": 3.285, "bond_order": 0.18, "charge": -0.34}, {"atoms": "Ge3–O2", "group": "O(Ge)", "length_ang": 1.773, "bond_order": 0.76, "charge": -0.91, "hydrogen_bonds_accepted": 1, "angle_from_the_leaving_atom": 84}, {"atoms": "Ge3–O4", "group": "O(Ge)", "length_ang": 1.782, "bond_order": 0.74, "charge": -0.9, "hydrogen_bonds_accepted": 1, "angle_from_the_leaving_atom": 75}, {"atoms": "Ge3–O6", "group": "O(Ge)", "length_ang": 1.794, "bond_order": 0.71, "charge": -0.92, "hydrogen_bonds_accepted": 1, "angle_from_the_leaving_atom": 174}, {"atoms": "Ge3–O9", "group": "OH", "length_ang": 1.791, "bond_order": 0.76, "charge": -0.86, "hydrogen_bonds_accepted": 0, "angle_from_the_leaving_atom": 78}]}, {"point": "intermediate 2", "what": "an intermediate with the bond broken and a new group on the centre", "molecules": "Ge₄H₁₀O₄ + GeH₃⁻ + 3 H₂O", "free_energy_at_25_C_kJ_per_mol": {"ωB97M-V": 55.3, "PBE0-D3(BJ)": 59.9, "r²SCAN-D4": 54.4, "LC-ωPBE-D3(BJ)": 74.6, "ωB97M-V in C-PCM": 50.2}, "energy_without_thermal_terms_by_ωB97M-V_kJ_per_mol": -14.6, "centre": "Ge3", "centre's_charge": 1.73, "centre's_neighbours": [{"atoms": "Ge3–Ge8", "group": "GeH₃, which leaves", "length_ang": 4.135, "bond_order": 0, "charge": -0.38}, {"atoms": "Ge3–O2", "group": "O(Ge)", "length_ang": 1.774, "bond_order": 0.74, "charge": -0.92, "hydrogen_bonds_accepted": 1, "angle_from_the_leaving_atom": 76}, {"atoms": "Ge3–O4", "group": "O(Ge)", "length_ang": 1.762, "bond_order": 0.79, "charge": -0.94, "hydrogen_bonds_accepted": 0, "angle_from_the_leaving_atom": 92}, {"atoms": "Ge3–O6", "group": "O(Ge)", "length_ang": 1.765, "bond_order": 0.78, "charge": -0.91, "hydrogen_bonds_accepted": 1, "angle_from_the_leaving_atom": 154}, {"atoms": "Ge3–O12", "group": "OH", "length_ang": 1.772, "bond_order": 0.78, "charge": -0.85, "hydrogen_bonds_accepted": 1, "angle_from_the_leaving_atom": 50}]}, {"point": "saddle 3", "what": "Between the two ends of its descents, H30 moves from O12 to Ge8.", "unstable_mode_per_cm": "1411i", "that_mode_mostly_changes": ["O12–H30", "Ge8–H30"], "free_energy_at_25_C_kJ_per_mol": {"ωB97M-V": 75.0, "PBE0-D3(BJ)": 74.1, "r²SCAN-D4": 60.3, "LC-ωPBE-D3(BJ)": 85.1, "ωB97M-V in C-PCM": 68.3}, "energy_without_thermal_terms_by_ωB97M-V_kJ_per_mol": 14.7, "centre": "Ge3", "centre's_charge": 1.69, "centre's_neighbours": [{"atoms": "Ge3–Ge8", "group": "GeH₄, which leaves", "length_ang": 4.068, "bond_order": 0, "charge": -0.09}, {"atoms": "Ge3–O2", "group": "O(Ge)", "length_ang": 1.776, "bond_order": 0.76, "charge": -0.94, "hydrogen_bonds_accepted": 0, "angle_from_the_leaving_atom": 81}, {"atoms": "Ge3–O4", "group": "O(Ge)", "length_ang": 1.79, "bond_order": 0.71, "charge": -0.93, "hydrogen_bonds_accepted": 1, "angle_from_the_leaving_atom": 94}, {"atoms": "Ge3–O6", "group": "O(Ge)", "length_ang": 1.78, "bond_order": 0.75, "charge": -0.92, "hydrogen_bonds_accepted": 1, "angle_from_the_leaving_atom": 154}, {"atoms": "Ge3–O12", "group": "O", "length_ang": 1.741, "bond_order": 0.9, "charge": -0.94, "hydrogen_bonds_accepted": 2, "angle_from_the_leaving_atom": 45}], "other_changing_bonds": [{"atoms": "Ge8–H30", "length_ang": 1.808, "bond_order": 0.59}, {"atoms": "O12–H30", "length_ang": 1.287, "bond_order": 0.34}], "other_imaginary_modes_counted_as_real_per_cm": ["28i"]}, {"point": "the products' complex", "molecules": "Ge₄H₉O₄⁻ + GeH₄ + 3 H₂O", "free_energy_at_25_C_kJ_per_mol": {"ωB97M-V": -1.7, "PBE0-D3(BJ)": 11.4, "r²SCAN-D4": -1.5, "LC-ωPBE-D3(BJ)": 0.9, "ωB97M-V in C-PCM": 1.0}, "energy_without_thermal_terms_by_ωB97M-V_kJ_per_mol": -63.5, "centre": "Ge3", "centre's_charge": 1.67, "centre's_neighbours": [{"atoms": "Ge3–Ge8", "group": "GeH₄, which leaves", "length_ang": 4.152, "bond_order": 0, "charge": 0.38}, {"atoms": "Ge3–O2", "group": "O(Ge)", "length_ang": 1.795, "bond_order": 0.7, "charge": -0.93, "hydrogen_bonds_accepted": 1}, {"atoms": "Ge3–O4", "group": "O(Ge)", "length_ang": 1.787, "bond_order": 0.71, "charge": -0.95, "hydrogen_bonds_accepted": 0}, {"atoms": "Ge3–O6", "group": "O(Ge)", "length_ang": 1.789, "bond_order": 0.73, "charge": -0.95, "hydrogen_bonds_accepted": 0}, {"atoms": "Ge3–O9", "group": "O", "length_ang": 1.716, "bond_order": 1.02, "charge": -1.01, "hydrogen_bonds_accepted": 2}]}], "barrier": {"at_25_C_kJ_per_mol": {"ωB97M-V": 75.0, "PBE0-D3(BJ)": 78.4, "r²SCAN-D4": 71.8, "LC-ωPBE-D3(BJ)": 92.6, "ωB97M-V in C-PCM": 68.3}, "range_over_the_methods_kJ_per_mol": 24.3, "that_range_as_percent_of_ωB97M-V's_barrier": 32, "by_ωB97M-V_it_runs": "from the separate reactants to saddle 3", "its_parts_by_ωB97M-V_kJ_per_mol": {"energy_in_a_vacuum": -62.1, "the_continuum": 76.7, "zero_point_energy": 0.6, "thermal_enthalpy": -2.5, "minus_T_times_entropy": 62.1}, "the_same_rise_by_the_structures'_B3LYP-D4_kJ_per_mol": 84.1}, "rates": [{"celsius": 25, "barrier_by_ωB97M-V_kJ_per_mol": 75.0, "log10_of_the_rate_per_second_with_1_mol_per_L_of_etchant": {"ωB97M-V": -0.3, "PBE0-D3(BJ)": -0.9, "r²SCAN-D4": 0.2, "LC-ωPBE-D3(BJ)": -3.4, "ωB97M-V in C-PCM": 0.8}, "log10_of_the_dilute_rate_constant_from_the_separate_reactants_by_ωB97M-V_L_per_mol_s": -0.3}, {"celsius": 80, "barrier_by_ωB97M-V_kJ_per_mol": 86.3, "log10_of_the_rate_per_second_with_1_mol_per_L_of_etchant": {"ωB97M-V": 0.1, "PBE0-D3(BJ)": -0.4, "r²SCAN-D4": 0.6, "LC-ωPBE-D3(BJ)": -2.5, "ωB97M-V in C-PCM": 1.1}}], "net_reaction": {"about": "That bond's reaction with the neutral reagent, between separate molecules in the continuum with no explicit water, each at 1 mol/L but for water, which is pure. Against eight measured equilibria, ωB97M-V's net reactions are 28 kJ/mol (109%) too favourable for the four in which HF replaces a borate's OH, and 6 (47%) off on average for the rest.", "smiles": "O + [GeH3][O][Ge]([GeH3])([O][GeH3])[O][GeH3] >> [GeH4] + [OH][Ge]([O][GeH3])([O][GeH3])[O][GeH3]", "free_energy_at_25_C_kJ_per_mol": {"ωB97M-V": -12.8, "PBE0-D3(BJ)": -2.8, "r²SCAN-D4": -12.7, "LC-ωPBE-D3(BJ)": -11.1, "ωB97M-V in C-PCM": -12.9}, "energy_without_thermal_terms_by_ωB97M-V_kJ_per_mol": 7.0}, "starts_in_the_search": 8109, "series": ["Ge–GeH₃, with GeH₃ or OGeH₃ on the centre, in which what changes is the number of OGeH₃ groups on the centre", "Ge(OGeH₃)₃–GeH₃ with each etchant"], "structures_ang": {"the separate cluster": ["Ge -2.378 0.585 1.246", "O -1.010 -0.612 1.182", "Ge 0.105 -0.882 -0.197", "Ge 0.377 -3.234 -0.734", "O -0.560 0.072 -1.564", "Ge 0.073 1.659 -2.187", "O 1.650 -0.089 0.253", "Ge 1.926 1.007 1.677", "H -1.834 1.977 0.885", "H -3.463 0.126 0.258", "H -2.857 0.512 2.704", "H -0.980 -3.777 -1.207", "H 1.428 -3.355 -1.848", "H 0.842 -3.966 0.534", "H 0.149 2.653 -1.018", "H 1.456 1.411 -2.813", "H -0.968 2.078 -3.236", "H 0.876 2.129 1.649", "H 1.820 0.163 2.959", "H 3.349 1.541 1.456"], "the reactants' complex": ["Ge 1.271 -2.273 -1.285", "O 0.734 -0.660 -0.624", "Ge -0.326 -0.414 0.820", "O -1.715 0.538 0.216", "Ge -2.965 -0.033 -0.984", "O -1.012 -2.032 1.157", "Ge -0.430 -3.301 2.320", "Ge 0.825 0.703 2.649", "O 0.998 3.232 -1.460", "O 0.055 1.128 -2.758", "O 2.684 1.428 -0.518", "O -1.168 3.305 0.049", "H 1.871 -3.083 -0.125", "H 2.318 -1.897 -2.342", "H 0.044 -2.967 -1.896", "H -2.314 -1.086 -1.894", "H -4.127 -0.623 -0.168", "H -3.377 1.234 -1.743", "H -0.227 -4.573 1.484", "H 0.881 -2.802 2.951", "H -1.546 -3.468 3.364", "H 0.022 0.434 3.932", "H 0.883 2.204 2.343", "H 2.232 0.101 2.753", "H 1.289 3.991 -1.985", "H 0.217 0.451 -2.072", "H 0.407 1.971 -2.332", "H 2.102 2.165 -0.883", "H 2.102 0.643 -0.555", "H -1.381 2.351 0.117", "H -0.346 3.334 -0.534"], "saddle 1": ["Ge 0.109 -2.801 -0.421", "O 0.097 -0.982 -0.573", "Ge 0.611 0.132 0.754", "O -0.813 0.685 1.687", "Ge -2.530 0.111 1.704", "O 1.374 -1.063 1.896", "Ge 0.732 -1.559 3.512", "Ge 2.274 1.818 0.256", "O 0.632 2.319 -3.347", "O -2.192 0.202 -1.906", "O -0.501 2.000 -1.107", "O 1.247 -0.391 -3.073", "H 1.570 -3.278 -0.394", "H -0.658 -3.207 0.844", "H -0.614 -3.251 -1.700", "H -2.620 -1.261 1.022", "H -2.898 0.030 3.196", "H -3.368 1.175 0.977", "H 1.697 -2.661 3.981", "H 0.766 -0.341 4.454", "H -0.701 -2.097 3.354", "H 3.528 1.493 1.098", "H 2.641 1.783 -1.230", "H 1.733 3.193 0.671", "H -0.067 2.456 -4.001", "H -1.621 0.985 -1.601", "H -1.666 -0.536 -1.552", "H -0.797 2.792 -0.638", "H 0.143 2.263 -2.426", "H 1.051 0.560 -3.240", "H 0.842 -0.568 -2.196"], "intermediate 1": ["Ge -1.664 -2.833 -1.031", "O -0.514 -1.656 -0.330", "Ge -0.560 0.294 -0.481", "O -0.524 2.237 -0.477", "Ge -1.168 3.209 0.895", "O -0.128 0.352 1.306", "Ge -0.705 -0.891 2.493", "Ge 0.890 0.176 -2.450", "O -2.373 0.218 -0.749", "O 2.035 -2.344 0.070", "O 2.244 2.621 -0.344", "O 2.595 0.217 1.193", "H -2.024 -2.435 -2.477", "H -2.936 -2.898 -0.160", "H -0.939 -4.196 -1.016", "H -1.553 4.581 0.298", "H -0.078 3.397 1.969", "H -2.412 2.528 1.499", "H -0.658 -0.129 3.834", "H -2.146 -1.311 2.163", "H 0.258 -2.087 2.531", "H 0.315 -0.903 -3.395", "H 2.327 -0.243 -2.089", "H 0.956 1.506 -3.231", "H -2.711 1.110 -0.920", "H 2.422 -2.433 -0.813", "H 1.072 -2.124 -0.098", "H 2.490 1.797 0.124", "H 1.262 2.552 -0.426", "H 2.595 -0.663 0.755", "H 1.630 0.351 1.358"], "saddle 2": ["Ge -0.023 -2.815 -1.580", "O 0.290 -1.504 -0.343", "Ge -0.750 -0.162 0.169", "O 0.024 1.426 -0.067", "Ge -0.076 2.799 1.146", "O -0.682 -0.303 1.956", "Ge -2.035 -0.534 3.143", "Ge -0.997 0.418 -3.055", "O -2.513 -0.314 -0.106", "O 2.932 -0.851 0.134", "O 2.391 1.429 -1.435", "O 1.984 -0.347 2.765", "H -1.537 -3.034 -1.689", "H 0.703 -4.021 -0.964", "H 0.613 -2.375 -2.904", "H 0.252 4.032 0.293", "H 0.973 2.546 2.236", "H -1.508 2.825 1.700", "H -3.000 0.655 3.010", "H -2.727 -1.871 2.831", "H -1.323 -0.553 4.503", "H -1.507 -0.262 -4.408", "H 0.520 0.578 -3.525", "H -1.437 1.904 -3.439", "H -2.638 -0.218 -1.071", "H 2.929 -0.031 -0.409", "H 2.030 -1.209 -0.035", "H 2.153 1.127 -2.328", "H 1.521 1.459 -0.967", "H 2.412 -0.471 1.890", "H 1.025 -0.325 2.548"], "intermediate 2": ["Ge 0.908 2.096 -1.489", "O 0.031 0.899 -0.415", "Ge 0.669 -0.611 0.265", "O 1.381 -1.601 -1.007", "Ge 0.762 -1.936 -2.693", "O 1.926 -0.269 1.456", "Ge 3.721 -0.074 1.147", "Ge -3.171 -1.560 -0.941", "O -2.410 1.790 0.481", "O -1.791 0.486 2.887", "O 0.812 1.448 3.404", "O -0.626 -1.430 1.156", "H -0.213 2.717 -2.329", "H 1.924 1.308 -2.326", "H 1.583 3.109 -0.551", "H 2.045 -2.119 -3.516", "H -0.075 -3.221 -2.611", "H -0.068 -0.728 -3.147", "H 4.302 -1.482 0.958", "H 4.221 0.613 2.423", "H 3.879 0.798 -0.107", "H -4.499 -2.451 -0.974", "H -2.980 -1.531 -2.527", "H -3.963 -0.162 -0.887", "H -1.534 1.490 0.138", "H -2.111 1.038 2.137", "H -3.042 1.185 0.052", "H -0.129 1.186 3.289", "H 1.281 0.878 2.759", "H -1.419 -1.576 0.544", "H -1.415 -0.292 2.422"], "saddle 3": ["Ge 2.300 1.329 -2.173", "O 2.171 0.186 -0.761", "Ge 0.682 -0.433 -0.018", "O -0.692 0.442 -0.760", "Ge -1.467 1.983 -0.162", "O 0.485 -2.139 -0.488", "Ge 0.715 -2.841 -2.160", "Ge 1.516 2.546 2.625", "O -1.862 -2.994 0.776", "O -1.694 -0.971 2.712", "O -2.776 -1.354 -1.366", "O 0.719 -0.305 1.718", "H 3.807 1.372 -2.461", "H 1.498 0.739 -3.344", "H 1.752 2.694 -1.731", "H -2.499 2.302 -1.252", "H -2.119 1.682 1.197", "H -0.373 3.053 -0.050", "H -0.114 -4.131 -2.130", "H 2.218 -3.110 -2.331", "H 0.193 -1.818 -3.179", "H 2.521 2.731 3.823", "H 0.361 3.519 3.067", "H 2.220 3.424 1.525", "H -0.989 -2.829 0.354", "H -2.281 -0.242 2.460", "H -1.889 -2.328 1.501", "H -2.606 -1.993 -0.640", "H -2.054 -0.700 -1.247", "H 1.052 0.875 2.111", "H -0.795 -0.688 2.383"], "the products' complex": ["Ge -1.662 -0.838 2.335", "O -1.607 0.336 0.942", "Ge -0.810 0.037 -0.638", "O 0.400 -1.212 -0.225", "Ge 1.364 -2.290 -1.314", "O -2.019 -0.723 -1.716", "Ge -2.858 -2.319 -1.502", "Ge 2.668 0.719 1.526", "O -0.194 1.464 -1.364", "O 0.438 3.619 -0.042", "O -1.626 2.992 1.747", "O 1.980 1.078 -2.828", "H -2.778 -0.282 3.233", "H -1.999 -2.229 1.778", "H -0.294 -0.813 3.034", "H 0.724 -2.280 -2.712", "H 2.799 -1.738 -1.338", "H 1.301 -3.680 -0.661", "H -3.460 -2.614 -2.885", "H -3.944 -2.146 -0.427", "H -1.816 -3.371 -1.089", "H 2.796 -0.769 1.894", "H 1.255 1.219 1.856", "H 3.695 1.528 2.343", "H 2.958 0.909 0.029", "H 0.221 2.762 -0.536", "H 1.285 3.447 0.395", "H -1.673 2.043 1.491", "H -0.893 3.330 1.184", "H 2.593 0.611 -2.241", "H 1.156 1.208 -2.268"]}, "run_times": ["search by a learned potential (OrbMol-v2) plus a model of solvation (31 atoms): 787 s on 32 vCPUs (Intel Xeon).", "convergence of saddles, with the descents to their ends, by B3LYP-D4 in C-PCM water, in PySCF, 3 runs (31 atoms): 1,481 to 2,843 s each on 16 vCPUs (AMD EPYC, Intel Xeon).", "relaxation of the lowest candidates by B3LYP-D4 in C-PCM water, in PySCF, 4 runs (31 atoms): 778 to 2,273 s each on 16 vCPUs (AMD EPYC, Intel Xeon).", "vibrations by B3LYP-D4 in C-PCM water, in PySCF, 7 runs (31 atoms): 1,300 to 2,395 s each on 32 vCPUs (AMD EPYC, Intel Xeon).", "search by a learned potential (OrbMol-v2) plus a model of solvation, 3 runs (11 to 20 atoms): 149 to 298 s each on 16 vCPUs (AMD EPYC).", "relaxation of the lowest candidates by B3LYP-D4 in C-PCM water, in PySCF, 2 runs (18 to 20 atoms): 326 to 415 s each on 8 vCPUs (AMD EPYC).", "vibrations by B3LYP-D4 in C-PCM water, in PySCF, 2 runs (18 to 20 atoms): 479 to 810 s each on 16 vCPUs (AMD EPYC, Intel Xeon).", "relaxation of the lowest candidates by B3LYP-D4 in C-PCM water, in PySCF, 3 runs (3 to 11 atoms): 17 to 108 s each on 4 vCPUs (AMD EPYC).", "vibrations by B3LYP-D4 in C-PCM water, in PySCF, 3 runs (3 to 11 atoms): 7 to 101 s each on 4 vCPUs (AMD EPYC).", "search by a learned potential (OrbMol-v2) plus a model of solvation, 2 runs (3 to 5 atoms): 10 to 15 s each on 4 vCPUs (AMD EPYC).", "def2-TZVPD single points in PySCF, in four functionals in SMD water, and in ωB97M-V also in C-PCM and a vacuum, 7 runs (31 atoms): 1,148 to 1,653 s each on 8 vCPUs (AMD EPYC, Intel Xeon).", "def2-TZVPD single points in PySCF, in four functionals in SMD water, and in ωB97M-V also in C-PCM and a vacuum, 5 runs (3 to 20 atoms): 18 to 673 s each on 4 vCPUs (AMD EPYC)."]}